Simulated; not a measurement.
{"formula": "C16H13N3S2", "space_group": "P2_1", "property": "orbital make-up of the electronic states", "method": {"name": "r²SCAN+rVV10, with Löwdin's projections of the states", "program": "our DFT code", "known_error": "In our tests on 61 crystals, our DFT code and VASP agreed within 0.05 eV on a centre and 1 point on a share nine times in ten, but another choice of orbitals often changes a share by 10 to 60% of itself, and typically moves a centre by 0.1 eV, or by 0.3 for an early metal's d and 0.7 for a metal's p."}, "notes": ["Our DFT code projects the states on free atoms' orbitals, made orthogonal by Löwdin's method, and our own script averages over energy, so counts and shares are approximate.", "A shell's centre is the mean energy of the middle 80% of its filled states, over all its element's atoms, and its marks are the means around their 10% and 90% points. Its count includes its share of the bonds, so a formally empty shell has one too.", "Energies are from the valence-band top, and states are counted down to −12 eV. A shell may have gaps between its marks, so its centre is a mean and needn't be a level. Weight in a distant band can pull a mark far out, and the centre too.", "The shares of the highest filled and the lowest empty state are means over any states that are degenerate with them. Those within 0.3 eV can differ, since a flatter band nearby can outweigh that state.", "The rest of the states lies in shells that aren't named, such as most elements' outer s, or in no orbital, as between the atoms.", "The remaining notes are on the crystal's structure and ground state.", "In a crystal of molecules, the gap in r²SCAN+rVV10 was typically 35 to 45% narrower than by G₀W₀ in our tests."], "caution": "Some of these results are doubtful; see the notes after them.", "values": {"filled_shells": {"C 2p": {"electrons_per_atom": 2.8, "centre_eV": -4.91, "lower_mark_eV": -9.3, "upper_mark_eV": -0.9}, "H 1s": {"electrons_per_atom": 0.7, "centre_eV": -5.76, "lower_mark_eV": -10.0, "upper_mark_eV": -2.7}, "N 2p": {"electrons_per_atom": 3.6, "centre_eV": -3.87, "lower_mark_eV": -8.9, "upper_mark_eV": -0.5}, "S 3p": {"electrons_per_atom": 3.9, "centre_eV": -3.39, "lower_mark_eV": -7.6, "upper_mark_eV": -0.7}}, "shares_within_0.3_eV_of_the_valence_band_top_percent": {"C 2p": 46, "N 2p": 31, "S 3p": 11, "H 1s": 8, "the rest": 4}, "shares_within_0.3_eV_of_the_conduction_band_bottom_percent": {"C 2p": 67, "N 2p": 13, "S 3p": 10, "H 1s": 5, "the rest": 6}, "shares_of_the_highest_filled_state_percent": {"C 2p": 73, "N 2p": 14, "S 3p": 10, "H 1s": 2, "the rest": 1}, "shares_of_the_lowest_empty_state_percent": {"C 2p": 68, "N 2p": 13, "S 3p": 9, "H 1s": 4, "the rest": 6}}, "structure": {"cell": {"a": 7.42, "b": 5.811, "c": 16.033, "beta": 98.52}, "sites": [["C", "2a", 0.121, 0.0191, 0.0963], ["C", "2a", 0.1417, 0.7537, 0.6669], ["C", "2a", 0.1583, 0.0645, 0.0156], ["C", "2a", 0.1708, 0.7071, 0.7527], ["C", "2a", 0.1944, 0.5877, 0.6126], ["C", "2a", 0.1925, 0.8201, 0.1365], ["C", "2a", 0.2503, 0.5, 0.7841], ["C", "2a", 0.2653, 0.9142, 0.9757], ["C", "2a", 0.2757, 0.3785, 0.6436], ["C", "2a", 0.2843, 0.3232, 0.5081], ["C", "2a", 0.3028, 0.3348, 0.7303], ["C", "2a", 0.3036, 0.6687, 0.0972], ["C", "2a", 0.3092, 0.4818, 0.217], ["C", "2a", 0.3172, 0.2134, 0.4277], ["C", "2a", 0.3389, 0.7169, 0.0158], ["C", "2a", 0.3414, 0.2972, 0.2818], ["H", "2a", 0.0382, 0.1371, 0.1264], ["H", "2a", 0.0809, 0.9148, 0.6432], ["H", "2a", 0.1048, 0.2203, 0.9841], ["H", "2a", 0.1318, 0.8358, 0.7955], ["H", "2a", 0.1994, 0.1054, 0.4037], ["H", "2a", 0.2718, 0.4692, 0.8516], ["H", "2a", 0.2308, 0.1713, 0.2687], ["H", "2a", 0.2975, 0.9552, 0.9137], ["H", "2a", 0.3643, 0.1742, 0.7543], ["H", "2a", 0.4491, 0.4874, 0.3843], ["H", "2a", 0.425, 0.6026, 0.9858], ["H", "2a", 0.4343, 0.0965, 0.4417], ["H", "2a", 0.4676, 0.2062, 0.2743], ["N", "2a", 0.3258, 0.234, 0.5825], ["N", "2a", 0.3358, 0.3895, 0.3655], ["N", "2a", 0.3686, 0.4807, 0.1451], ["S", "2a", 0.1697, 0.7146, 0.2356], ["S", "2a", 0.1814, 0.596, 0.5038]], "relaxed_in": "r²SCAN+rVV10", "starting_structure": "a measured one from the Crystallography Open Database"}, "ground_state": {"method": "r²SCAN+rVV10", "program": "our DFT code", "energy_above_hull_meV_per_atom": 204, "magnetic_order": "none"}, "notes_on_the_results": {"notes": ["What a shell has below the lowest energy that is counted, as in the 2s bands of N, O and F, is left out, so its count can be short. That limit may run through a band here, so the marks and centres of H 1s may depend on it.", "The remaining notes are on the crystal's structure and ground state.", "Its volume ends 6% smaller than in the measured structure from which it began. The calculation leaves out thermal and zero-point expansion."]}, "run_times": {"this_property": ["Our DFT code, r²SCAN+rVV10 single point with density of states (68 atoms, 60 k-points, 320-point k-mesh for the density of states): 4.2 min on 16 vCPUs (AMD EPYC)."]}}